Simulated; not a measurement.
{"formula": "C22H18Cl4O4", "space_group": "C2/m", "property": "relaxed structure and formation energy", "method": {"name": "r²SCAN+rVV10", "program": "dft", "known_error": "On molecular and organic crystals with hydrogen in our tests, none with a Hubbard U, it put 14 formation energies 0.1 eV per atom below their measured enthalpies, and made volumes 5% too small, on average. Its competing phases and elements may have used any of our builds. Put on one zero, their energies agreed within 0.13 meV per atom in nine of ten, but about one magnetic run in fifty ended in another state."}, "notes": ["The hull is built from a list of measured and predicted phases of these elements, in the same method. Most of those were relaxed by a learned potential and then loosely by DFT, which in a few left the potential's cell as it was.", "The formation energy leaves out zero-point energy, which matters with so much hydrogen.", "The cohesive energy is relative to free atoms, and not to free molecules.", "An organic compound can lie far above the hull and still keep, since its bonds change only over high barriers.", "The groups are judged by their atoms' distances, and leave out bonds to metals.", "A label such as C1 counts that element's sites, in the structure's order.", "The formation energy is relative to graphite, H₂ molecules, O₂ molecules and Cl₂ molecules.", "Our list of phases has no other structure of this formula, so none was compared."], "caution": "Some of these results are doubtful; see the notes after them.", "values": {"formation_energy_eV_per_atom": -0.214, "energy_above_hull_meV_per_atom": 230, "cohesive_energy_eV_per_atom": 4.97, "band_gap_eV": 0.4, "gap_is_direct": false, "least_direct_gap_eV": 0.41, "density_g_per_cm3": 1.64, "volume_Å3_per_atom": 10.3, "magnetic_order": "none", "covalent_groups_of_non_metals_per_formula_unit": {"C6Cl4O2": 1, "C16H18O2": 1}, "dimensions_of_bonding": 0, "is_polar": false, "nearest_neighbours_Å": {"H–O": 0.98, "C–H": 1.08, "C–O": 1.23, "C–C": 1.36, "C–Cl": 1.71}, "neighbours": {"C1 and C2": "2 C at 1.36 to 1.47 Å (122° apart) and 1 Cl at 1.71 Å", "C3 and C5": "1 O at 1.23 to 1.34 Å and 2 C at 1.41 to 1.47 Å", "C4 and C6": "3 H at 1.09 Å and 1 C at 1.49 to 1.50 Å", "C7, C8 and C11": "3 C at 1.38 to 1.50 Å", "C9 and C10": "1 H at 1.08 Å and 2 C at 1.38 to 1.41 Å (C–C–C 122 to 123°)", "H1": "1 O at 0.98 Å, facing 1 O at 1.77 Å (O–H···O 155°)", "H2, H3, H4, H5, H6 and H7": "1 C at 1.08 to 1.09 Å", "O1": "1 C at 1.23 Å", "O2": "1 H at 0.98 Å and 1 C at 1.34 Å", "Cl1 and Cl2": "1 C at 1.71 Å"}, "lowest_mixture_of_other_formulas": [{"formula": "C", "share_of_atoms": 0.427}, {"formula": "(H3O)Cl", "space_group": "R3m", "share_of_atoms": 0.417, "formation_energy_eV_per_atom": -0.969, "structure_is_from": "the Materials Project"}, {"formula": "CH4", "space_group": "I-43m", "share_of_atoms": 0.156, "formation_energy_eV_per_atom": -0.258, "structure_is_from": "the Materials Project"}], "energy_above_that_mixture_meV_per_atom": 230}, "measured": ["Measured at 100 K: a = 19.726 Å, b = 6.295 Å, c = 8.807 Å and β = 110.05° (The Journal of organic chemistry, 2022; COD 4039013). The relaxed volume is 3.8% smaller. In the measured cell, the relaxed fractional coordinates put every atom but H within 0.07 Å of its measured place, and every H within 0.27 Å. A measured place of H is often rough, above all where it was found with X-rays, which hardly see H and put it too near the atom that it is bonded to.", "Measured: volume 10.70 Å³/atom (100 K, diffraction)."], "structure": {"cell": {"a": 19.37, "b": 6.192, "c": 8.761, "beta": 109.84}, "sites": [["C", "4i", 0.0267, 0, 0.3674], ["C", "4i", 0.0471, 0, 0.6639], ["C", "4i", 0.0792, 0, 0.5343], ["C", "4i", 0.2803, 0, 0.129], ["C", "4i", 0.3091, 0, 0.4296], ["C", "4i", 0.3301, 0, 0.7298], ["C", "4i", 0.3347, 0, 0.297], ["C", "4i", 0.3582, 0, 0.5904], ["C", "4i", 0.4092, 0, 0.3268], ["C", "4i", 0.4325, 0, 0.6142], ["C", "4i", 0.4607, 0, 0.4855], ["H", "4i", 0.2163, 0, 0.479], ["H", "4i", 0.3076, 0, 0.0388], ["H", "4i", 0.3758, 0, 0.8445], ["H", "4i", 0.4273, 0, 0.2229], ["H", "4i", 0.4695, 0, 0.7386], ["H", "8j", 0.2036, 0.3575, 0.2734], ["H", "8j", 0.2553, 0.3584, 0.8912], ["O", "4i", 0.1463, 0, 0.5661], ["O", "4i", 0.2361, 0, 0.3898], ["Cl", "4i", 0.0628, 0, 0.2147], ["Cl", "4i", 0.1086, 0, 0.8576]], "relaxed_in": "r²SCAN+rVV10", "before_relaxation": {"source": "a measured one from the Crystallography Open Database", "space_group": "C2/m", "cell": {"a": 19.726, "b": 6.295, "c": 8.807, "beta": 110.05}, "sites": [["C", "4i", 0.0254, 0, 0.3662], ["C", "4i", 0.046, 0, 0.6648], ["C", "4i", 0.078, 0, 0.5344], ["C", "4i", 0.2818, 0, 0.1307], ["C", "4i", 0.3119, 0, 0.4318], ["C", "4i", 0.3332, 0, 0.7313], ["C", "4i", 0.3363, 0, 0.2993], ["C", "4i", 0.3604, 0, 0.5904], ["C", "4i", 0.4096, 0, 0.3287], ["C", "4i", 0.4337, 0, 0.614], ["C", "4i", 0.461, 0, 0.4856], ["H", "4i", 0.2275, 0, 0.468], ["H", "4i", 0.3041, 0, 0.052], ["H", "4i", 0.3684, 0, 0.82], ["H", "4i", 0.4247, 0, 0.231], ["H", "4i", 0.4669, 0, 0.7217], ["H", "8j", 0.1954, 0.369, 0.27], ["H", "8j", 0.248, 0.376, 0.887], ["O", "4i", 0.1428, 0, 0.5653], ["O", "4i", 0.2389, 0, 0.3925], ["Cl", "4i", 0.0621, 0, 0.2158], ["Cl", "4i", 0.1072, 0, 0.8583]]}}, "notes_on_the_results": {"notes": ["DFT reaches this structure both by itself and after a learned potential has taken the relaxation's first steps. No distortion of lower symmetry was looked for, except any that an order of spins or orbitals brings, so the crystal may be unstable against one.", "With a gap as narrow as this crystal's, r²SCAN+rVV10 can put the wrong valley lowest, as it does in Ge.", "The strongest bonds, judged by their lengths, form separate C₁₆H₁₈O₂ and C₆O₂Cl₄ groups, and the shortest contact between those is H–O at 1.77 Å. Between atoms other than H it is O–O at 2.69 Å.", "No moments survive from a start with parallel spins.", "The band gap is indirect, from a point near k = (0.03, 0.45, −0.46) to the zone-boundary point k = (0.5, 0.5, 0). The least direct gap lies at the zone-boundary point k = (0.5, 0.5, 0). Here k is in the reciprocal axes of the conventional cell.", "In r²SCAN+rVV10, a gap as narrow as this crystal's is often half the real one, or less."]}, "run_times": {"relaxation_and_ground_state": ["The learned potential PET-MAD, first guess at the structure, which DFT may not use (48 atoms): 37 s on 4 vCPUs (AMD EPYC).", "r²SCAN+rVV10 single point, 2 runs (48 atoms, spin-polarised): 9 s (16 k-points) and 22 s (24 k-points) on 16 vCPUs.", "r²SCAN+rVV10 relaxation, 5 runs (48 atoms): from 8 s (24 k-points, 5 steps) to 28 s (50 k-points, 11 steps) on 16 vCPUs (Intel Xeon), summing to 95 s.", "r²SCAN+rVV10 single point with band energies, 2 runs (48 atoms, 48 k-points): 12 s (bands at 105 k-points) and 18 s (bands at 43 k-points) on 16 vCPUs.", "Together these used 44 vCPU-minutes."]}}